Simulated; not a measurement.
{"formula": "ScPd2Zn10", "space_group": "Fmmm", "property": "relaxed structure and formation energy", "method": {"name": "r²SCAN", "program": "dft", "known_error": "On alloys and other crystals with few anions or none in our tests, it missed measured formation enthalpies by 0.05 eV per atom and volumes by 1.5% on average. Its competing phases and elements may have used any of our builds. Put on one zero, their energies agreed within 0.13 meV per atom in nine of ten, but about one magnetic run in fifty ended in another state."}, "notes": ["A learned potential took the relaxation's first steps, and DFT finished it. No distortion of lower symmetry was looked for, except any that an order of spins or orbitals brings, so the crystal may be unstable against one.", "The hull is built from a list of measured and predicted phases of these elements, in the same method. Most of those were relaxed by a learned potential and then loosely by DFT, which in a few left the potential's cell as it was.", "In our tests the cohesive energies of 22 transition metals missed by 0.4 eV per atom on average, and a compound carries its elements' errors in proportion.", "The states at the Fermi level are averaged over about 0.1 eV.", "A label such as Zn1 counts that element's sites, in the structure's order.", "The formation energy is relative to hcp Sc (ferromagnetic in r²SCAN, unlike the real metal; the moments lower that metal by about 40 meV per Sc atom), fcc Pd (ferromagnetic in r²SCAN, unlike the real metal; the moments lower that metal by about 10 meV per Pd atom) and hcp Zn.", "Our list of phases has no other structure of this formula, so none was compared."], "values": {"formation_energy_eV_per_atom": -0.275, "energy_above_hull_meV_per_atom": 76, "cohesive_energy_eV_per_atom": 2.35, "band_gap_eV": 0.0, "states_at_fermi_level_per_eV_per_atom": 0.41, "unenhanced_sommerfeld_coefficient_mJ_per_K2_per_mol_of_atoms": 0.98, "density_g_per_cm3": 7.69, "volume_Å3_per_atom": 15.15, "magnetic_order": "none", "dimensions_of_bonding": 3, "is_polar": false, "nearest_neighbours_Å": {"Zn–Zn": 2.54, "Pd–Zn": 2.56, "Sc–Zn": 3.0}, "neighbours": {"Sc": "16 Zn (4 at 3.00, 8 at 3.22 and 4 at 3.30 Å) and 4 Pd at 3.35 Å", "Pd": "8 Zn (4 at 2.56 and 4 at 2.63 Å), 2 Pd at 2.65 Å and 2 Sc at 3.35 Å [icosahedron]", "Zn1": "10 Zn (4 at 2.54, 2 at 2.65 and 4 at 2.70 Å) and 2 Sc at 3.30 Å [icosahedron]", "Zn2": "8 Zn at 2.54 to 2.89 Å, 2 Pd at 2.56 Å and 2 Sc at 3.22 Å", "Zn3": "11 Zn at 2.63 to 3.25 Å, 2 Pd at 2.63 Å and 1 Sc at 3.00 Å"}, "lowest_mixture_of_other_formulas": [{"formula": "PdZn3", "space_group": "I4/mmm", "share_of_atoms": 0.615, "formation_energy_eV_per_atom": -0.376, "structure_is_from": "the Materials Project"}, {"formula": "ScZn3", "space_group": "Pnma", "share_of_atoms": 0.192, "formation_energy_eV_per_atom": -0.359, "structure_is_by_analogy": true}, {"formula": "Sc3Zn17", "space_group": "Im-3", "share_of_atoms": 0.192, "formation_energy_eV_per_atom": -0.263, "structure_is_from": "the Materials Project"}], "energy_above_that_mixture_meV_per_atom": 76}, "structure": {"cell": {"a": 5.29, "b": 12.099, "c": 12.305}, "sites": [["Sc", "4a", 0, 0, 0], ["Pd", "8d", 0.25, 0, 0.25], ["Zn", "8e", 0.25, 0.25, 0], ["Zn", "16m", 0, 0.1072, 0.3941], ["Zn", "16m", 0, 0.1722, 0.1753]], "relaxed_in": "r²SCAN", "before_relaxation": {"source": "a calculated one from the Alexandria database", "space_group": "Fmmm", "cell": {"a": 5.418, "b": 12.215, "c": 12.409}, "sites": [["Sc", "4a", 0, 0, 0], ["Pd", "8d", 0.25, 0, 0.25], ["Zn", "8e", 0.25, 0.25, 0], ["Zn", "16m", 0, 0.1072, 0.394], ["Zn", "16m", 0, 0.1715, 0.1747]]}}, "notes_on_the_results": {"notes": ["No lower state came from starting with parallel or opposed spins."]}, "run_times": {"relaxation_and_ground_state": ["The learned potential PET-MAD, first guess at the structure, which DFT may not use (13 atoms): 22 s on 4 vCPUs (AMD EPYC).", "r²SCAN single point, 6 runs (13 atoms): from 14 s (160 k-points, light settings) to 37 s (160 k-points, spin-polarised, light settings) on 4 vCPUs (Intel Xeon), summing to 2.5 min.", "r²SCAN single point, 5 runs: from 8 s (13 atoms, 500 k-points) to 60 s (26 atoms, 96 k-points, spin-polarised, light settings) on 16 vCPUs, summing to 2.0 min.", "r²SCAN relaxation, 2 runs (13 atoms): 7 s (180 k-points, 5 steps) and 11 s (500 k-points, 4 steps) on 16 vCPUs (AMD EPYC).", "r²SCAN single point with band energies (13 atoms, 256 k-points, bands at 223 k-points): 26 s on 16 vCPUs (Intel Xeon).", "Together these used 55 vCPU-minutes."]}}